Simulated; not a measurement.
{"formula": "Hg2(AsO4)F", "space_group": "C2/c", "property": "point defect", "of": {"defect": "O vacancy", "site": ["O", "8f", 0.1358, 0.2995, 0.3575]}, "method": {"name": "HSE06 supercell at one k-point, with the atoms held where r²SCAN left them after a search in PBEsol, and corrected for its size", "program": "VASP 6.6.1, with our DFT code for the band gap and the permittivities, and pydefect 0.10.1 for the correction", "known_error": "Seven anion vacancies' levels were 0.5 eV from measured ones on average."}, "notes": ["Only the nearest neighbours are listed, so longer bonds may be left out.", "The remaining notes are on the crystal's structure and ground state.", "The gap in r²SCAN is typically 20 to 30% too narrow, by our tests."], "caution": "Some of these results are doubtful; see the notes after them.", "structure": {"cell": {"a": 14.915, "b": 6.748, "c": 11.815, "beta": 124.04}, "sites": [["Hg", "8f", 0.0527, 0.2473, 0.4868], ["Hg", "8f", 0.1518, 0.3871, 0.8414], ["As", "8f", 0.1777, 0.1076, 0.3053], ["O", "8f", 0.0852, 0.0593, 0.1381], ["O", "8f", 0.1358, 0.2995, 0.3575], ["O", "8f", 0.1878, 0.0847, 0.904], ["O", "8f", 0.2034, 0.3414, 0.6752], ["F", "8f", 0.0124, 0.4147, 0.8913]], "relaxed_in": "r²SCAN", "starting_structure": "a guess, made by putting other elements into another crystal's structure, and relaxing or resizing it with learned potentials"}, "values": {"host_band_gap_eV": 2.21, "stable_charges": [2, 0], "further_charges_may_be_stable": true, "transition_levels": [{"charges": "+2/0", "above_valence_band_eV": 1.52, "below_conduction_band_eV": 0.69}]}, "ground_state": {"method": "r²SCAN", "program": "our DFT code", "energy_above_hull_meV_per_atom": 0, "magnetic_order": "none"}, "notes_on_the_results": {"notes": ["Charges from +2 to 0 were calculated, in a supercell of 96 atoms whose images lie 11.8 Å apart. There, at one mean-value k-point, away from Γ, VASP relaxed eight defect structures with PBEsol, and then, with r²SCAN, the best at each charge that the defect held. A relaxation stops, often at its first step in the second functional, once it is predicted to gain under 4 meV more in the first or 8 meV in the second, and that gain is counted. One that runs out of steps may have up to 50 meV left. The size correction (after Kumagai and Oba) uses a static permittivity of 10.7 to 15.9 by axis. Of three sites it is on the one that is lowest at a charge of +2, by 1.37 and 1.40 eV in PBEsol. Its other charges were started only there, and on another site its levels may differ. Of the four sites that O has, only three were calculated.", "VASP then ran HSE06 on two of the defect's structures and on the perfect cell, with the atoms held. Those are the states that were stable in r²SCAN or might become so, and the hybrid hasn't tested any other charge. The valence-band top is the perfect cell's highest level, moved by r²SCAN's step from its k-point to the true top, and the gap of 2.2 eV is HSE06's by our DFT code. These values leave out spin–orbit coupling, which narrows the ground state's gap by 0.05 eV.", "As the Fermi level rises through the gap, the defect's charge goes from +2 to 0. (+2/0) lies 1.52 eV above the valence-band top and 0.69 eV below the conduction-band bottom. It takes more than one electron at once (negative U), and there the charge +1 lies 0.57 eV higher by a hydrogen-like estimate. No negative state was found to be stable in the gap.", "Counting from the valence-band top, the study from r²SCAN's energies, in the same gap, has (+2/0) at 1.35 eV.", "At a charge of +2, one As atom nearby moves 1.3 Å away from the site, and then has 4 O at 1.67 to 1.83 Å. At a charge of 0, its nearest As (at first 1.70 Å away) moves about 0.3 Å inwards.", "No run was made at a negative charge, since the search stops where PBEsol shows no level of the defect's own for more electrons, so such a state isn't ruled out.", "The study in r²SCAN has these doubts, which the hybrid hasn't tested. With the Fermi level at the valence-band top, F on O's site and a distant vacancy of F together cost 0.7 eV less, so there this vacancy may turn into such a pair."]}, "run_times": {"this_property": ["Our DFT code, r²SCAN single point (32 atoms, 24 k-points): 27 s on 4 vCPUs (Intel Xeon).", "Our DFT code, r²SCAN single point (32 atoms, 72 k-points): 18 s on 16 vCPUs (Intel Xeon).", "Our DFT code, HSE06 single point with band energies (32 atoms, 45 k-points, bands at 1 k-point): 8.7 min on 32 vCPUs (Intel Xeon).", "Our DFT code, r²SCAN single point with band energies (32 atoms, 45 k-points, bands at 4 k-points): 13 s on 16 vCPUs (AMD EPYC).", "Our DFT code, r²SCAN DFPT Γ-point phonons, permittivity and Born charges with their ground state (32 atoms, 60 k-points, further k-points of its own for the field's response): 14 min on 16 vCPUs (Intel Xeon).", "pydefect, finite-size charge corrections, 8 runs: 2 to 4 s each on 4 vCPUs, summing to 24 s.", "Its runs, timed or not, include those on the perfect crystal, and the semilocal search for the defect's structures."]}}